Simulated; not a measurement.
{"series": "The residual resistivity of TiSi2 (C54) with S on sites of Si", "what_changes": "their number", "about": "These values are gathered from the members' own records, and the series may have further members that aren't given here. A pair of members is compared in the methods that have both. The methods disagree on it if two put it in opposite orders, each by more than any stated margin, and it's otherwise too close to tell if one is within that margin. Signs are counted likewise. A percentage is null where the mean size is within the margin. Agreement between methods doesn't show that they're right.", "quantities": [{"quantity": "the residual resistivity, in µΩ·cm", "methods_and_checks": ["The Kubo–Greenwood formula on plane-wave DFT in VASP, with our own extrapolation from an added scattering rate η to none, in three random supercells of about 200 sites, with their atoms at rest after relaxations by a learned potential and then PBEsol. The cells' scatter leaves a value unsure by several per cent or more, in all the methods alike, so close members' order is unsure. We didn't calculate whether a crystal would hold so much disorder. We compared about 680 of our results with about 3 defects for each 100 sites, in PBEsol, with the dilute limit by another method and program, which they needn't match exactly. In hosts with ample carriers, about 530 defects with no spin gave a median of 0.99 times that limit, with four fifths between 0.78 and 1.22 times, and all between 0.3 and 2.5. Another 70 weak scatterers, whose limit is under 5 µΩ·cm, gave 0.8 to 2.3 times, and 34 that were run with spin 0.2 to 1.9. In semimetals and other hosts with few carriers, 46 gave 0.1 to 3.3 times. That leaves out the cases that we call unresolved and ten whose guests lay in another place, and no larger amount was compared. The functionals share these errors, so their spread is no bound on them. This method narrowly passed its lab check on crystals. r²SCAN (or PBEsol, for three with moments) was off by a factor of 1.32 on average, where our limit for passing is 1.35, against the measured residual resistivities of 21 crystals with 2 to 26% of vacancies or solutes. It gave 0.6 to 1.3 times the measured value, but 3.5 times for one nitride whose perfect crystal is unstable. It put in the right order all ten pairs that differ only in amount, and whose measured values differ by over 20%. None had interstitials or exchanged atoms, and none was of NiAl, TiN, Ru, Mo, Rh or Ir."], "members": [{"member": "2.9 for each 100 of all its sites, which is 4% of its Si sites", "note": "In r²SCAN, PBEsol and LDA a higher range of η moves the value by over 20%. The perfect crystal should give zero, but gives 1.4 µΩ·cm in LDA, as the fit can take low transitions between a crystal's own bands for scattering. This value may be too high by about as much.", "r²SCAN": 15.7, "PBEsol": 15.5, "LDA": 15.6}, {"member": "6.2 for each 100 of all its sites, which is 9% of its Si sites", "note": "In r²SCAN, PBEsol and LDA the cells differ so much that the value is over 15% unsure. In r²SCAN, PBEsol and LDA a higher range of η moves the value by over 20%.", "r²SCAN": 40.8, "PBEsol": 40.6, "LDA": 40.8}, {"member": "11.9 for each 100 of all its sites, which is 18% of its Si sites", "r²SCAN": 93.3, "PBEsol": 90.8, "LDA": 91.0}], "agreement": {"margin": 2.0, "all methods": {"on_each_member's_sign": {"agree": 3, "disagree": 0}, "on_each_pair's_order": {"agree": 3, "disagree": 0}}, "PBEsol against r²SCAN": {"on_each_member's_sign": {"agree": 3, "disagree": 0}, "on_each_pair's_order": {"agree": 3, "disagree": 0}, "mean_difference": -0.967, "mean_absolute_difference_as_percent_of_the_mean_size": 1.9, "mean_absolute_difference_in_changes_between_members_as_percent_of_their_mean_size": 3.0}, "LDA against r²SCAN": {"on_each_member's_sign": {"agree": 3, "disagree": 0}, "on_each_pair's_order": {"agree": 3, "disagree": 0}, "mean_difference": -0.8, "mean_absolute_difference_as_percent_of_the_mean_size": 1.6, "mean_absolute_difference_in_changes_between_members_as_percent_of_their_mean_size": 3.0}}}]}